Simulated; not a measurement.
{"formula": "Tl2FeF6", "space_group": "P-1", "property": "orbital make-up of the electronic states", "method": {"name": "r²SCAN+U (U = 2.5 eV on Fe), with Löwdin's projections of the states", "program": "our DFT code", "known_error": "In our tests on eleven compounds of Cr to Ni, VASP's U, which acts on other orbitals than our DFT code's, gave the d states 1 to 9 points more of the valence edge, in one made the lowest empty state another band's, and moved the d states' centre up by up to 0.4 eV and the anion's p down by up to 0.6 in the five where those were compared, while another choice of orbitals often changes a share by 10 to 60% of itself."}, "notes": ["Our DFT code projects the states on free atoms' orbitals, made orthogonal by Löwdin's method, and our own script averages over energy, so counts and shares are approximate.", "A shell's centre is the mean energy of the middle 80% of its filled states, over all its element's atoms, and its marks are the means around their 10% and 90% points. Its count includes its share of the bonds, so a formally empty shell has one too.", "What a shell has below the lowest energy that is counted, as in the 2s bands of N, O and F, is left out, so its count can be short.", "Energies are from the Fermi level, and states are counted down to −12 eV, or −17 for Tl 6s. A shell may have gaps between its marks, so its centre is a mean and needn't be a level. Weight in a distant band can pull a mark far out, and the centre too.", "The U lowers the filled states of the shell that it acts on and raises the empty ones, so these figures depend on its size.", "Densities of states are of both spins, and are converged to about 5%, except beside narrow peaks and in dips. Those at the Fermi level are averaged over about 0.1 eV, so beside a steep edge they take in its tail.", "The rest of the states lies in shells that aren't named, such as most elements' outer s, or in no orbital, as between the atoms. Most metals' empty p shells aren't projected on, so their neighbours' counts and shares take in part of that weight.", "These states are calculated without spin–orbit coupling, which would split Tl 6p.", "The remaining notes are on the crystal's structure and ground state.", "r²SCAN+U can choose the wrong magnetic order, or give one to a crystal that really has none."], "caution": "The crystal's structure or ground state is in some doubt; see the notes after the results.", "values": {"filled_shells": {"Tl 6s": {"electrons_per_atom": 1.4, "centre_eV": -3.82, "lower_mark_eV": -6.9, "upper_mark_eV": -0.3}, "Tl 6p": {"electrons_per_atom": 0.6, "centre_eV": -4.32, "lower_mark_eV": -6.6, "upper_mark_eV": -1.8}, "Fe 3d": {"electrons_per_atom": 5.5, "centre_eV": -7.0, "lower_mark_eV": -8.2, "upper_mark_eV": -3.1}, "F 2p": {"electrons_per_atom": 5.6, "centre_eV": -4.25, "lower_mark_eV": -6.3, "upper_mark_eV": -2.9}}, "states_at_the_fermi_level_per_eV_per_atom": 0.16, "mean_states_per_eV_per_atom_in_ranges_from_the_fermi_level": {"−1.5 to 0 eV": 0.094, "−0.3 to 0 eV": 0.13, "0 to 0.3 eV": 0.24, "0 to 1.5 eV": 0.074}, "shares_at_the_fermi_level_percent": {"Tl 6s": 63, "F 2p": 29, "Tl 6p": 3, "Fe 3d": 2, "the rest": 3}, "states_at_the_fermi_level_per_eV_per_atom_of_its_element": {"Tl 6s": 0.46, "Tl 6p": 0.026, "Fe 3d": 0.029, "F 2p": 0.072}}, "structure": {"cell": {"a": 5.025, "b": 6.683, "c": 8.783, "alpha": 83.3, "beta": 88.25, "gamma": 73.84}, "sites": [["Tl", "2i", 0.1061, 0.2567, 0.3873], ["Tl", "2i", 0.2133, 0.7516, 0.892], ["Fe", "2i", 0.4551, 0.7536, 0.2594], ["F", "2i", 0.1154, 0.8661, 0.1403], ["F", "2i", 0.2024, 0.357, 0.6225], ["F", "2i", 0.2606, 0.8493, 0.4435], ["F", "2i", 0.3779, 0.3308, 0.9367], ["F", "2i", 0.4011, 0.4775, 0.2928], ["F", "2i", 0.4829, 0.9713, 0.7734]], "relaxed_in": "r²SCAN+U (U = 2.5 eV on Fe)", "starting_structure": "a calculated one from the Open Quantum Materials Database"}, "ground_state": {"method": "r²SCAN+U", "program": "our DFT code", "energy_above_hull_meV_per_atom": 105, "magnetic_order": "ferromagnetic", "kind_of_order_is_decided_in_this_method": false}, "notes_on_the_results": {"notes": ["Within 1.5 eV of the Fermi level the density of states, per eV and atom and averaged over about 0.1 eV, is highest (0.26) at +0.10 eV. It stays above half of that from −0.08 to +0.42 eV. Within 1.5 eV of the Fermi level it is lowest (0.000) at +1.20 eV.", "The remaining notes are on the crystal's structure and ground state.", "The crystal's relaxation began in space group Fm-3m with 9 atoms in the primitive cell, and didn't keep that symmetry.", "The magnetic order is undecided, since the lowest states are too close to rank with confidence.", "The electrons with a U may settle in several states, and this is the lowest that a search found in this cell.", "The ground state's Fermi level lies about 0.8 eV above a gap of about 0.5 eV, with 2 electrons between them for every 18 atoms, and about 0.7 eV below a gap of about 1.1 eV, with 2 holes between them for every 18 atoms.", "The crystal comes out as a metal with its U, which suits insulators: a U favours moments, and an order of charges or orbitals that would open a gap can be missed."]}, "run_times": {"this_property": ["Our DFT code, r²SCAN+U single point with density of states (36 atoms, 144 k-points, 616-point k-mesh for the density of states, spin-polarised): 20 min on 16 vCPUs (Intel Xeon)."]}}